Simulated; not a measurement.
{"formula": "LiMnOsO6", "space_group": "C2", "property": "effective masses", "method": {"name": "r²SCAN without spin–orbit coupling or phonons, as the bare bands' conductivity masses, averaged over each edge's carriers at 300 K", "program": "The DFT code and BoltzTraP2 26.3.1"}, "notes": ["A carrier's mass is the harmonic mean over directions.", "The distance to the next band is the least at one k-point, among the states within 0.1 eV of the edge.", "Spin–orbit coupling on its heavy atoms can change the masses markedly.", "The moments are held in their order, which a real crystal may have lost at 300 K. Another order, even of nearly the same energy, can halve or double a heavy mass.", "The remaining notes are on the crystal's structure and ground state.", "With spin–orbit coupling a gap in r²SCAN is usually too narrow, so it needn't be nearer the real one than the gap without.", "The magnetic orders were compared without spin–orbit coupling, which is strong on Os, and can change which is lowest.", "r²SCAN can choose the wrong magnetic order, or give one to a crystal that really has none."], "caution": "Some of these results are doubtful; see the notes after them.", "values": {"electron_mass_mₑ": 4.5, "electron_masses_by_direction_mₑ": {"at 9° from the normal to the bc plane": 2.6, "at 9° from c": 6.4, "along b": 8.0}, "electron_density_of_states_mass_mₑ": 9.3, "effective_density_of_conduction_states_at_300_K_per_cm3": 7.2e+20, "distance_to_the_next_conduction_band_of_its_spin_eV": 0.12, "hole_mass_mₑ": 7.1, "hole_masses_by_direction_mₑ": {"along b": 4.2, "at 6° from c": 8.0, "at 6° from the normal to the bc plane": 17}, "hole_density_of_states_mass_mₑ": 8.6, "effective_density_of_valence_states_at_300_K_per_cm3": 6.4e+20, "distance_to_the_next_valence_band_of_its_spin_eV": 0.95}, "structure": {"cell": {"a": 4.942, "b": 8.822, "c": 4.991, "beta": 105.21}, "sites": [["Li", "2a", 0, 0, 0], ["Mn", "2b", 0, 0.5503, 0.5], ["Os", "2b", 0, 0.2202, 0.5], ["O", "4c", 0.1921, 0.3848, 0.703], ["O", "4c", 0.2383, 0.1795, 0.2728], ["O", "4c", 0.2468, 0.0785, 0.7199]], "relaxed_in": "r²SCAN", "starting_structure": "a calculated one from the Open Quantum Materials Database"}, "ground_state": {"method": "r²SCAN", "program": "dft", "energy_above_hull_meV_per_atom": 136, "magnetic_order": "antiferromagnetic", "kind_of_order_is_decided_in_this_method": false}, "notes_on_the_results": {"notes": ["The gap of these bands, 0.49 eV, is well under HSE06's, 1.55, but HSE06 can overstate the gaps of such compounds, so either may be the nearer.", "The real crystal may be a metal, without these band edges.", "The magnetic cell is twice as large as the crystal's primitive cell. That folds the bands, so the next band can be the same one, brought from another wavevector.", "The remaining notes are on the crystal's structure and ground state.", "Started from a learned potential's guess instead, DFT relaxes the crystal into another form, with space group P312 and 10.73 Å³ per atom, which is 8 meV per atom lower, and which the energy above the hull doesn't count.", "Without a U, the gap in r²SCAN of a compound with moments on an open d shell can be several times too narrow."], "on_the_method": {"known_error": "We have no test on magnets or on bands as narrow as its electrons' and holes', whose masses depend strongly on the functional, and whose real carriers often hop as small polarons."}}, "run_times": {"this_property": ["r²SCAN single point with band energies, 6 runs (18 atoms, 180 k-points, spin-polarised): from 9 s (bands at 2 k-points) to 1.8 min (bands at 320 k-points) on 16 vCPUs, summing to 4.4 min.", "BoltzTraP2, band interpolation and Boltzmann transport (18 atoms, 8 bands, 377 irreducible k-points): 9 s on 4 vCPUs (AMD EPYC).", "Together these used 70 vCPU-minutes."]}}